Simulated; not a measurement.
{"formula": "HoRh2", "space_group": "Fd-3m", "property": "relaxed structure and ground state", "method": {"name": "MS2", "program": "VASP 6.6.1", "in_general": "The crystal is relaxed with density functional theory in VASP, a plane-wave PAW code, using MS2, a meta-GGA functional, with spin. DFT starts from a learned potential's guess (PET-MAD or PET-OMat) where that lies near the starting structure, and from the starting structure too where the guess goes far. A few collinear magnetic orders are tried wherever a moment survives, and the relaxation keeps the starting symmetry unless such an order lowers it. All this is at 0 K, for perfectly ordered crystals, without zero-point energy, spin–orbit coupling, a Hubbard U or long-range dispersion forces. VASP gives the energies, forces and stresses, and our own optimiser moves the atoms and the cell, with the stress corrected for the finite cutoff. In our tests, runs on one structure settled in states up to 0.17 eV per atom apart, and volumes were up to 8% too small.", "caveats": ["Holding 4f in the core can leave false steps in formation energy against La and Lu, which keep it in the valence. We haven't measured them in MS2. A frozen 4f shell overstates the lanthanides' contraction. In our r²SCAN tests against measured cells, insulators' volumes were typically 2% too large with Pr or Nd and 1 to 2% too small with Dy to Tm, against 0.5% too large with Y, La or Lu.", "Our PAW files hold the 4f electrons of Ho in the core, as those of a trivalent ion, so its 4f moments and levels are left out unless a method treats that shell by name."]}, "notes": ["Ho is calculated as trivalent, with its 4f electrons held in the core, so their moment and levels are left out.", "Holding 4f in the core can leave false steps in formation energy against La and Lu, which keep it in the valence. We haven't measured them in MS2. A frozen 4f shell overstates the lanthanides' contraction. In our r²SCAN tests against measured cells, insulators' volumes were typically 2% too large with Pr or Nd and 1 to 2% too small with Dy to Tm, against 0.5% too large with Y, La or Lu."], "values": {"volume_Å3_per_atom": 17.05, "density_g_per_cm3": 12.04, "formation_energy_eV_per_atom": -0.715, "band_gap_eV": 0.0, "magnetic_order_without_4f_moments": "none"}, "structure": {"origin_choice": 2, "cell": {"a": 7.424}, "sites": [["Ho", "8a", 0.125, 0.125, 0.125], ["Rh", "16d", 0.5, 0.5, 0.5]], "relaxed_in": "MS2", "starting_structure": "a measured one from the Crystallography Open Database", "before_relaxation": {"space_group": "Fd-3m", "origin_choice": 2, "cell": {"a": 7.425}, "sites": [["Ho", "8a", 0.125, 0.125, 0.125], ["Rh", "16d", 0.5, 0.5, 0.5]]}}, "measured": ["Measured at an unlisted temperature: a = 7.425 Å (Loebich and Raub, Journal of the Less-Common Metals 46, 1, 1976; COD 1522391). The relaxed volume is the same."], "notes_on_the_results": {"notes": ["Relaxed HoRh₂: space group Fd-3m, 6 atoms in the primitive cell, 17.05 Å³ per atom, 12.04 g/cm³", "Neighbours: Ho has 12 Rh at 3.08 Å and 4 Ho at 3.21 Å. Rh has 6 Rh at 2.62 Å and 6 Ho at 3.08 Å [icosahedron].", "Formation energy: −0.715 eV per atom, from hcp Ho (space group P6_3/mmc) and fcc Rh (space group Fm-3m).", "Magnetism: no moments. No lower state came from starting with parallel spins. Ho's 4f moment is left out, since its 4f electrons are held in the core.", "Band gap (MS2): none, so it is a metal. The density of states at the Fermi level, averaged over about 0.1 eV, is 0.49 per eV per atom."]}, "run_times": {"this_calculation": ["VASP, MS2 single point, 4 runs (6 atoms): from 51 s (6×6×6 k-mesh, light settings) to 2.1 min (6×6×6 k-mesh, spin-polarised, light settings) on 4 vCPUs (AMD EPYC), summing to 6.2 min.", "The learned potential PET-OMat, finite-difference Hessian to precondition DFT's relaxation (6 atoms): 9 s on 4 vCPUs (AMD EPYC).", "VASP, MS2 relaxation (6 atoms, 6×6×6 k-mesh, 3 steps): 2.6 min on 4 vCPUs (AMD EPYC).", "VASP, MS2 single point with band energies (6 atoms, 432 k-points, bands at 45 k-points): 3.6 min on 4 vCPUs (AMD EPYC).", "Together these used 50 vCPU-minutes."]}}